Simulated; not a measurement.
{"film": "amorphous In–Zn oxide (In:Zn = 1:2)", "defect": "one added H", "method": "Plane-wave PAW DFT in VASP 6.6.1, with the potentials In_d, Ga_d_GW, Zn, O and H, at 450 eV, in a periodic amorphous cell of about 72 metal atoms, made self-consistent at the one k-point (¼, ¼, ¼). Each run begins with a rough one in PBEsol, which in a charged cell gives a BRMIX warning, as it starts from neutral atoms. Every run is a single point at a structure that r²SCAN relaxed in our DFT code, in a cell that a learned potential had quenched. A defect's structure is a minimum from a search about one site. It needn't be the lowest there, nor its charge the stable one. The cell has one defect for about 100 O, and a uniform background cancels any charge. Its O are matched to the perfect film's by the least movement, which also names any vacant site, and a distance from the defect is from the nearest of that site and its H. r²SCAN and LAK are meta-GGAs, and HSE06 is a screened hybrid. A shift is a core electron's binding energy, as XPS sees it, less its element's mean in the perfect cell. An initial-state shift has no hole, and is that of the depth of r²SCAN's 1s level, for the metals too. A shift with the hole comes from the cost in total energy of taking an electron from one atom's O 1s, In 3d, Ga 2p or Zn 2p shell and out of the cell, while the valence electrons relax, without spin, and the atoms and the other core electrons are held. That cost less the 1s level's depth is set against its mean over eight O, or two atoms of that metal, drawn at random from the perfect cell, and the difference is added to the initial-state shift. A defect's cell is aligned with the perfect one on the levels of the half of the atoms that lie furthest from the defect. The atoms described are any hydroxyl's O, the nearest metal to any H on metal and, where electrons are trapped, the nearby metal or pair of metals whose spheres gain most s electrons in r²SCAN. Beside an H, those must also match the metals that hold the electrons in our DFT code. If that leaves no O or no metal, the most changed one is added, which is that within 4 Å whose 1s level the defect moves most, up or down. In, Ga and Zn count as bonded to O within 2.65, 2.35 and 2.5 Å, and to H within 2.45, 2.2 and 2.25, and H to O within 1.3.", "film's_making": "The film is modelled by 7 cubic, periodic and stoichiometric cells of 156 atoms, with no surface and no hydrogen of their own. A learned potential cooled each from a melt, at 10 K/ps from 1,900 to 700 K, at no pressure. 1 more of this film's cells was dropped for beginning to crystallise. r²SCAN relaxed the cells to zero pressure, though a cube keeps a shear stress of about 1 GPa, and aged them: it put a vacancy (neutral, and +2) or a proton at each O, or a hydride beside each metal atom, relaxed, undid that and relaxed again, and kept any form that was over 0.04 eV lower with no O–O or metal–metal bond. A wider search can still find lower ones. A sputtered or ALD film isn't made so, and its structure may differ.", "known_errors": "An initial-state shift can have the wrong sign beside a defect: in our first 450 or so defects, r²SCAN's hole added 0.4 to 1.0 eV at a hydroxyl, and took 0.3 to 1.0 eV from a metal with trapped electrons, 0.2 ± 0.1 from a hydride's metal and 0.1 ± 0.2 from an O beside a vacancy. Beside a charged defect that was alone, with no free carriers, the shifts would be roughly 0.2 eV higher for each positive charge and lower for each negative one, which can be 100% of them, and that isn't added. The few drawn atoms leave the zero of the shifts with a hole unsure by about 0.04 eV, or 8% of a shift of 0.5 eV. In five defects' cells, a cutoff of 600 eV or four k-points moved r²SCAN's shifts by at most 0.01 eV, or 2% of their mean size. Between gases, such shifts were within about 5% of those of PySCF with all electrons, though each metal had only two or three gases. No larger cell was tried, and no second code has repeated a film.", "lab_check": "Against hydroxyls' measured O 1s shifts in eight crystalline hydroxides and oxyhydroxides, r²SCAN's were 14% (0.16 eV) off on average, mostly too small, which passes our bar of 25%. LAK's and HSE06's were 12% off. In amorphous InGaZnO₄, ZnGa₂O₄ and ZnAl₂O₄, seven separations of O 1s from a metal's line, less the same in that metal's own oxide, were 92% (0.23 eV) off in r²SCAN, which misses that bar, though the sources themselves scatter by 0.1 to 0.3 eV. The shifts of metal–metal bonds in GaSe and InSe had the right sign and were 33% too small, but are too few for a test. No shift at a vacancy or a hydride was checked.", "series": "XPS shifts: added H atoms in amorphous In–Zn oxide (In:Zn = 1:2)", "cell": {"name": "cell 3, site 80", "atoms_with_no_defect": "In24 Zn48 O84", "side_Å": 12.44, "film's_density_g/cm³": 6.17}, "charge": "+1", "hydrogen_is": "a hydroxyl", "atoms_within_4_Å_of_the_defect_or_described_below,_by_their_numbers_in_this_cell,_xyz_in_Å": "H 156: 0.00 0.00 0.00; O 105: 0.07 -0.94 0.28; O 148: -0.34 1.44 -0.92; Zn 50: 2.06 -1.08 0.21; Zn 34: 0.50 0.36 -2.33; In 4: -2.41 0.26 -0.38; O 79: 0.19 1.45 2.05; Zn 33: -0.41 -0.85 2.35; Zn 71: -0.45 -2.23 -1.20; In 10: 1.27 2.38 0.31; O 121: 2.14 -0.67 -1.70; O 146: 2.60 0.71 0.84; O 112: -2.35 -0.62 1.64; O 114: -2.33 -2.03 -0.84; O 88: -0.29 -1.33 -3.05; O 126: -2.82 1.90 0.93; O 72: 1.46 -1.22 3.05; In 14: 2.00 0.78 2.93; O 140: -2.56 0.84 -2.50; O 130: -0.62 -2.95 2.25; Zn 48: -1.00 3.36 -1.38; O 87: 2.46 -2.92 0.75; In 8: -2.60 -2.71 1.23", "atoms": [{"line": "O 1s of atom 105", "is": "a hydroxyl's O", "neighbours_(and_how_many_O_each_metal_has)": "Zn at 1.99 Å (4 O), Zn at 2.03 Å (4 O), Zn at 2.12 Å (6 O); H at 0.986 Å", "from_the_defect_Å": 0.99, "in_the_perfect_film": "Zn at 1.95 Å (4 O), Zn at 1.96 Å (4 O), Zn at 2.01 Å (4 O), In at 2.28 Å (7 O)", "moved_from_there_Å": 0.28, "initial-state_shift_in_r²SCAN_eV": 0.62, "of_which_the_change_from_the_perfect_film_eV": 1.11, "shift_with_the_hole_eV": {"r²SCAN": 1.34, "LAK": 1.47, "HSE06": 1.33}}, {"line": "Zn 2p of atom 71", "is": "the most changed metal within 4 Å", "neighbours": "O at 1.88, 1.92, 2.03 and 2.06 Å; nearest metal Zn at 2.82 Å", "from_the_defect_Å": 2.57, "in_the_perfect_film": "O at 1.88, 1.94, 1.95 and 2.11 Å; nearest metal Zn at 2.83 Å", "moved_from_there_Å": 0.11, "initial-state_shift_in_r²SCAN_eV": 0.25, "of_which_the_change_from_the_perfect_film_eV": 0.33, "shift_with_the_hole_eV": {"r²SCAN": 0.26, "LAK": 0.23, "HSE06": 0.27}}], "other_atoms_within_4_Å": {"columns": "the atom (and its neighbours), its distance from the defect in Å, its initial-state shift in r²SCAN, and the change in that from the perfect film, in eV", "rows": ["O 148 (In2Zn2) 1.74 0.07 0.34", "Zn 50 (4 O) 2.34 -0.11 0.17", "Zn 34 (4 O) 2.41 -0.19 0.14", "In 4 (6 O, was 7 O) 2.45 0.44 0.19", "O 79 (In2Zn2, was In3Zn) 2.52 -0.61 -0.10", "Zn 33 (6 O, was 4 O) 2.53 -0.20 -0.10", "In 10 (6 O) 2.72 -0.29 0.02", "O 121 (InZn3) 2.81 -0.30 0.09", "O 146 (In3Zn) 2.82 0.05 0.00", "O 112 (In3Zn) 2.93 -0.03 0.14", "O 114 (In2Zn2) 3.20 0.33 0.37", "O 88 (Zn5) 3.34 0.07 0.14", "O 126 (In4) 3.52 -0.04 0.01", "O 72 (In2Zn2) 3.60 -0.12 -0.14", "In 14 (5 O) 3.64 -0.20 -0.06", "O 140 (In2Zn2) 3.68 0.08 0.11", "O 130 (In3Zn) 3.76 0.00 0.01", "Zn 48 (4 O) 3.77 0.32 0.19", "O 87 (InZn3) 3.89 0.31 0.03", "In 8 (6 O) 3.95 0.03 0.07"]}, "initial-state_shifts_in_r²SCAN_of_the_cell's_83_O_other_than_a_hydroxyl's": {"mean_change_from_the_perfect_film_of_the_12_within_4_Å_eV": 0.08, "greatest_eV": {"here": 0.71, "at_the_same_sites_in_the_perfect_film": 0.62}, "number_over_+0.8_eV": {"here": 0, "at_the_same_sites_in_the_perfect_film": 0}}, "rough_addition_to_the_shifts_beside_the_defect_if_it_were_alone,_with_no_background_or_free_carriers,_as_a_point_charge_in_the_film's_calculated_static_permittivity_eV": 0.19, "mean_seconds_for_one_hole_on_16_vCPUs,_with_the_last_two_starting_from_r²SCAN's_orbitals": {"the start in PBEsol": 194, "r²SCAN": 419, "LAK": 384, "HSE06": 1979}, "run_times": ["r²SCAN ground state, with core levels and field gradients, in VASP, 2 runs (156 to 157 atoms): 540 to 632 s each on 16 vCPUs (AMD EPYC).", "single points with a core hole in r²SCAN, then LAK, then HSE06, in VASP, 2 runs (157 atoms): 2,747 to 3,208 s each on 16 vCPUs (AMD EPYC, Intel Xeon).", "LAK ground state, with core levels and field gradients, in VASP (157 atoms): 760 s on 16 vCPUs (AMD EPYC).", "HSE06 ground state, with core levels and field gradients, in VASP (157 atoms): 2,063 s on 16 vCPUs (Intel Xeon)."]}